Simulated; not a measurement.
{"formula": "Na4Ti5O12", "space_group": "C2/m", "property": "Bader charges", "method": {"name": "r²SCAN, with Bader's analysis of the density", "program": "our DFT code", "known_error": "In our tests on over 100 crystals, our DFT code's and VASP's mean charges of an element differed by 0.01 e in the median, and by about 0.3 e at most, in perchlorates, where our DFT code's match a calculation with all the electrons."}, "notes": ["Sites are numbered by element in the order of the structure's list, and are given only where an element's atoms differ by 0.05 e or more.", "A Bader charge is not an oxidation state: in a salt it's usually smaller, and in an alloy it also counts how the atoms share the space.", "Our own script averages the atoms' charges, and gives any maximum of the density on a bond between two like atoms of a non-metal or metalloid to those atoms.", "The remaining notes are on the crystal's structure and ground state.", "In a wide-gap oxide of Ti, V, Nb, Ta, Mo or W, the gap in r²SCAN is typically 0 to 15% below the measured edge of absorption, by our tests."], "caution": "The crystal's structure or ground state is in some doubt; see the notes after the results.", "structure": {"cell": {"a": 26.535, "b": 2.957, "c": 6.245, "beta": 94.55}, "sites": [["Na", "4i", 0.0803, 0, 0.3849], ["Na", "4i", 0.1919, 0, 0.6006], ["Ti", "2a", 0, 0, 0], ["Ti", "4i", 0.2074, 0, 0.1077], ["Ti", "4i", 0.4034, 0, 0.1467], ["O", "4i", 0.0486, 0, 0.7784], ["O", "4i", 0.1351, 0, 0.0127], ["O", "4i", 0.282, 0, 0.1106], ["O", "4i", 0.2932, 0, 0.7004], ["O", "4i", 0.3768, 0, 0.3882], ["O", "4i", 0.4592, 0, 0.8703]], "relaxed_in": "r²SCAN", "starting_structure": "a calculated one from the Open Quantum Materials Database"}, "values": {"mean_charges_e": {"Na": 0.88, "Ti": 2.3, "O": -1.25}, "charges_of_unlike_sites_e": {"Ti1": 2.33, "Ti2": 2.32, "Ti3": 2.27, "O1": -1.25, "O2": -1.28, "O3": -1.28, "O4": -1.24, "O5": -1.17, "O6": -1.3}, "mean_basin_volumes_Å3": {"Na": 8.3, "Ti": 7.0, "O": 14.5}}, "ground_state": {"method": "r²SCAN", "program": "our DFT code", "energy_above_hull_meV_per_atom": 19, "magnetic_order": "none"}, "notes_on_the_results": {"notes": ["The remaining notes are on the crystal's structure and ground state.", "The crystal lies 19 meV per atom above another structure of this formula, one from the Materials Project in space group P-3."]}, "run_times": {"this_property": ["Our DFT code, r²SCAN single point with Bader charges (21 atoms, 225 k-points): 14 s on 16 vCPUs (AMD EPYC)."]}}